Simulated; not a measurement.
{"formula": "Hf2CoIr", "space_group": "Fm-3m", "property": "Mössbauer parameters", "of": {"nucleus": "193Ir"}, "method": {"name": "r²SCAN", "program": "dft", "known_error": "These runs use the DFT code's usual PAW data, as the ground state did."}, "notes": ["The hyperfine field rests on the calculated magnetic order, leaves out its orbital and dipolar parts, which can be as large, and isn't given as a value. It has hardly been tested at this nucleus, and may be several times off.", "Spin–orbit coupling is left out, which can move the gradients at and beside Hf and Ir. In our tests it moved some heavy elements' by next to nothing, and Bi's in Bi₂Se₃ by over half.", "The gradients are those of the magnetic state, whose order, uneven filling of the orbitals or slight distortion can give a site a gradient or an asymmetry that the structure's symmetry forbids.", "The remaining notes are on the crystal's structure and ground state.", "r²SCAN can give a metal moments that are too large, or that the real one lacks, and can choose the wrong order."], "caution": "The crystal's structure or ground state is in some doubt; see the notes after the results.", "values": {"sites": {"Ir": {"isomer_shift_mm_per_s": 2.01, "quadrupole_splitting_mm_per_s": -0.25, "Vzz_1e21_V_per_m2": -1.64, "asymmetry": 0, "Vzz_axis": "along ⟨111⟩ (towards a neighbouring Hf)", "contact_hyperfine_field_T": null}}}, "structure": {"cell": {"a": 6.455}, "sites": [["Hf", "8c", 0.25, 0.25, 0.25], ["Co", "4a", 0, 0, 0], ["Ir", "4b", 0.5, 0.5, 0.5]], "relaxed_in": "r²SCAN", "starting_structure": "a calculated one from the Alexandria database"}, "ground_state": {"method": "r²SCAN", "program": "dft", "energy_above_hull_meV_per_atom": 0, "magnetic_order": "antiferromagnetic", "kind_of_order_is_decided_in_this_method": false}, "notes_on_the_results": {"notes": ["The parameters are for atoms at rest. Velocities are for the γ ray of 73 keV. The splitting has the sign of eQVzz, for the ground level's tabulated quadrupole moment Q of +751 mb (Stone, IAEA, INDC(NDS)-0833, 2021).", "At Ir the calculation gives a contact hyperfine field of zero.", "By Löwdin's projections in the DFT code, Ir's d orbitals hold 7.90 electrons, and dxy + dx²−y² − (dxz + dyz)/2 − dz² is 0.00, with z along the axis of Vzz. These counts move charge from anions to cations, so they compare only between sites with like neighbours, and to about 0.03 electron. A positive imbalance makes Vzz more positive, but uneven p orbitals, which aren't counted, often outweigh it.", "The isomer shift is against Ir metal, from the density at the nucleus by a straight line that is fitted to the measured shifts of 7 sites. So few sites make the known error itself unsure, and five of them are complex ions, which we calculated in salts of our own choice.", "The structure's symmetry would allow no gradient at Ir, but the magnetic order, or a distortion too slight to be shown, breaks that symmetry.", "The remaining notes are on the crystal's structure and ground state.", "The magnetic order is undecided, since the lowest states are too close to rank with confidence."]}, "run_times": {"this_property": ["r²SCAN single point with electric field gradients (8 atoms, 2,916 k-points, spin-polarised): 2.6 min on 16 vCPUs (Intel Xeon).", "r²SCAN single point with electric field gradients on a coarser k-mesh as a check (8 atoms, 1,372 k-points, spin-polarised): 1.9 min on 16 vCPUs (Intel Xeon).", "r²SCAN single point (8 atoms, 1,728 k-points, spin-polarised): 40 s on 16 vCPUs (AMD EPYC).", "Together these used 82 vCPU-minutes."]}}